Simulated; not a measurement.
{"formula": "CeV3(BO3)4", "space_group": "R32", "property": "magnetic ground state among collinear orders", "method": {"name": "r²SCAN+U (U = 1 eV on Ce and 1 eV on V)", "program": "dft", "known_error": "On oxides and halides with a U in our tests, it told rightly whether a magnet has a net moment or is an antiferromagnet in 158 of 184, missed measured ordered moments by 0.3 μB on average, and gave an order to 10 of 11 that really have none."}, "notes": ["The moments are spins alone, and a site's is that within a sphere whose radius is about 0.4 of its atom's shortest bond.", "The electrons with a U may settle in several states, and this is the lowest that a search found in this cell. The moment on Ce is the spin alone, without the orbital moment, which opposes the spin and is usually larger.", "In our tests on oxides, the gap in r²SCAN with a U missed measured ones by 0.5 eV on average, and was about as often too wide as too narrow."], "caution": "Some of these results are doubtful; see the notes after them.", "structure": {"cell": {"a": 9.636, "c": 7.657}, "sites": [["Ce", "3a", 0, 0, 0], ["V", "9d", 0.5536, 0, 0], ["B", "3b", 0, 0, 0.5], ["B", "9e", 0.444, 0, 0.5], ["O", "9e", 0.5877, 0, 0.5], ["O", "9e", 0.8565, 0, 0.5], ["O", "18f", 0.0269, 0.2164, 0.1864]], "relaxed_in": "r²SCAN+U (U = 1 eV on Ce and 1 eV on V)", "starting_structure": "a calculated one from the Alexandria database"}, "values": {"magnetic_order": "antiferromagnetic", "kind_of_order_is_decided_in_this_method": true, "net_moment_μB_per_formula_unit": 0.0, "site_moments_μB": {"Ce": [0.96, -0.96], "V": [1.55, -1.55]}, "list_of_orders": [{"order": "the ground state's order (spins opposed in all of the V–V pairs at 3.17 Å and none of the Ce–V pairs at 3.81 Å)", "energy_meV_per_magnetic_atom": -57}, {"order": "spins opposed in all of the V–V pairs at 3.17 Å and all of the Ce–V pairs at 3.81 Å", "energy_meV_per_magnetic_atom": -55}, {"order": "spins opposed in 2/3 of the V–V pairs at 3.17 Å and 1/3 of the Ce–V pairs at 3.81 Å", "energy_meV_per_magnetic_atom": -55}, {"order": "Ce opposed to V (spins opposed in none of the V–V pairs at 3.17 Å and all of the Ce–V pairs at 3.81 Å)", "energy_meV_per_magnetic_atom": -51}, {"order": "parallel spins", "energy_meV_per_magnetic_atom": 0}]}, "ground_state": {"method": "r²SCAN+U", "program": "dft", "energy_above_hull_meV_per_atom": 19}, "notes_on_the_results": {"notes": ["By their coarse meshes of k-points, the list's energies can be several meV off.", "V spins are opposed in all of the V–V pairs at 3.17 Å and in all at 4.47 Å. Ce spins are opposed in all of the Ce–Ce pairs at 6.12 Å and in none at 7.55 Å.", "This is the lowest state found from 12 collinear starts. The list's distances and energies, per Ce or V atom, are from rougher runs with fewer k-points, on the structure relaxed from parallel spins. With the full k-points, and relaxed only where that promised a gain, this state lies 3.2 meV per Ce or V atom below parallel spins. Relaxing this order promised next to no gain, so its structure is the one to which the parallel start relaxed. The list leaves out further states, from −54 up.", "The list's differences are far larger than the final runs', so its states probably have other fillings of the orbitals, and those differences aren't couplings of the spins."]}}